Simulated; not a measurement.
{"formula": "BaSrRuO4", "space_group": "I4mm", "property": "orbital make-up of the electronic states", "method": {"name": "r²SCAN, with Löwdin's projections of the states", "program": "our DFT code", "known_error": "In our tests on 61 crystals, our DFT code and VASP agreed within 0.05 eV on a centre and 1 point on a share nine times in ten, but another choice of orbitals often changes a share by 10 to 60% of itself, and typically moves a centre by 0.1 eV, or by 0.3 for an early metal's d and 0.7 for a metal's p."}, "notes": ["Our DFT code projects the states on free atoms' orbitals, made orthogonal by Löwdin's method, and our own script averages over energy, so counts and shares are approximate.", "A shell's centre is the mean energy of the middle 80% of its filled states, over all its element's atoms, and its marks are the means around their 10% and 90% points. Its count includes its share of the bonds, so a formally empty shell has one too.", "What a shell has below the lowest energy that is counted, as in the 2s bands of N, O and F, is left out, so its count can be short.", "Energies are from the Fermi level, and states are counted down to −12 eV, or −17 for Ba 5p. A shell may have gaps between its marks, so its centre is a mean and needn't be a level. Weight in a distant band can pull a mark far out, and the centre too.", "Densities of states are of both spins, and are converged to about 5%, except beside narrow peaks and in dips. Those at the Fermi level are averaged over about 0.1 eV, so beside a steep edge they take in its tail.", "The rest of the states lies in shells that aren't named, such as most elements' outer s, or in no orbital, as between the atoms. Most metals' empty p shells aren't projected on, so their neighbours' counts and shares take in part of that weight.", "The empty d shells of Ba and Sr are projected on for the shares, and not for the counts.", "The d shells of Ba and Sr are wide enough to take in part of the neighbours' states, so their weight at the Fermi level can be too high.", "These states are calculated without spin–orbit coupling, which would split Ba 5p.", "The remaining notes are on the crystal's structure and ground state.", "Without a U, r²SCAN can turn an insulating oxide or halide with moments into a metal.", "r²SCAN can give a metal moments that are too large, or that the real one lacks, and can choose the wrong order."], "caution": "The crystal's structure or ground state is in some doubt; see the notes after the results.", "structure": {"cell": {"a": 3.945, "c": 13.063}, "sites": [["Ba", "2a", 0, 0, 0], ["Sr", "2a", 0, 0, 0.291], ["Ru", "2a", 0, 0, 0.649], ["O", "2a", 0, 0, 0.4887], ["O", "2a", 0, 0, 0.8041], ["O", "4b", 0, 0.5, 0.1534]], "relaxed_in": "r²SCAN", "starting_structure": "a calculated one, made by putting other elements into a structure from the Materials Project or the Crystallography Open Database and relaxing it with the learned potential PET-OMat"}, "values": {"filled_shells": {"Ba 5p": {"electrons_per_atom": 5.8, "centre_eV": -11.97, "lower_mark_eV": -12.3, "upper_mark_eV": -10.3}, "Ru 4d": {"electrons_per_atom": 5.9, "centre_eV": -3.89, "lower_mark_eV": -7.1, "upper_mark_eV": -0.5}, "O 2p": {"electrons_per_atom": 5.1, "centre_eV": -3.69, "lower_mark_eV": -6.4, "upper_mark_eV": -1.8}}, "states_at_the_fermi_level_per_eV_per_atom": 0.25, "mean_states_per_eV_per_atom_in_ranges_from_the_fermi_level": {"−1.5 to 0 eV": 0.35, "−0.3 to 0 eV": 0.33, "0 to 0.3 eV": 0.22, "0 to 1.5 eV": 0.24}, "shares_at_the_fermi_level_percent": {"Ru 4d": 65, "O 2p": 28, "Ba 5d": 2, "Sr 4d": 2, "the rest": 3}, "states_at_the_fermi_level_per_eV_per_atom_of_its_element": {"Ba 5d": 0.037, "Sr 4d": 0.035, "Ru 4d": 1.15, "O 2p": 0.13}}, "ground_state": {"method": "r²SCAN", "program": "our DFT code", "energy_above_hull_meV_per_atom": 19, "magnetic_order": "ferromagnetic", "kind_of_order_is_decided_in_this_method": false}, "notes_on_the_results": {"notes": ["Within 1.5 eV of the Fermi level the density of states, per eV and atom and averaged over about 0.1 eV, is highest (0.52) at −1.30 eV. It stays above half of that from −1.43 to −0.48 eV. Within 1.5 eV of the Fermi level it is lowest (0.090) at the upper end of that range.", "The remaining notes are on the crystal's structure and ground state.", "The magnetic order is undecided, since the lowest states are too close to rank with confidence.", "The Ru ions lie on a symmetry axis and, by a rough count from the net moment, may have their d level partly filled, and no run started from a Jahn–Teller distortion that alternates from ion to ion. So r²SCAN could have missed a gap that needs such a distortion, or an order of the orbitals or charges.", "The ground state leaves out spin–orbit coupling, which is strong on Ru, and can change or remove the moments, and with them the order and any gap."]}, "run_times": {"this_property": ["Our DFT code, r²SCAN single point with density of states, 2 runs (7 atoms, 10×10×10 k-mesh, 17×17×17 k-mesh for the density of states, spin-polarised): 39 to 58 s each on 16 vCPUs (AMD EPYC).", "Of these, the runs added for the analysis of the shells (methods run: r²SCAN) used 15 vCPU-minutes.", "Of these, the runs added for the analysis of the Fermi level (methods run: r²SCAN) used 10 vCPU-minutes.", "A calculation may also rest on runs that weren't added for it."]}}